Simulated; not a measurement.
{"material": "amorphous Ge₂₈As₂₅Se₂₆S₂₁", "family": "infrared chalcogenide glasses", "design": {"base": "Ge", "second": "As", "second_percent": 25, "third": "Se", "third_percent": 26, "fourth": "S", "fourth_percent": 21}, "nominal_atomic_percent": {"As": 25.0, "Ge": 28.0, "S": 21.0, "Se": 26.0}, "method": "One cell of this glass, which learned potentials quenched from the melt and DFT then relaxed. One cell's values scatter about the glass's. The melts were cooled under a load, which was chosen to bring six trial glasses near their measured densities. So fast a quench leaves more disorder than a real glass has, and the composition may really crystallise or unmix. VASP then calculated the cells in r²SCAN+rVV10 at one k-point, without spin. A cell counts as relaxed if no force is over 0.15 eV/Å. A learned potential proposes how the ions follow a strain or a field, and directions in which it slides are pinned. That can leave one cell's modulus a fifth too high. The moduli are Voigt's averages, an upper bound. Neighbours are counted within 0.4 Å of the sum of their covalent radii but not across four-membered rings, and their means are over the atoms. The mean bond length averages each kind of bond's median. The formation energy is from the elements' crystals and molecules, whose runs had their own cutoff and k-meshes, with no correction. The electrons' responses are plain r²SCAN's. The spectrum is of independent electrons on a finer mesh, with the empty bands raised by HSE06's shift. Tauc's line is fitted where α is 100,000 to 400,000 per cm. The index is at 1550 nm, from that spectrum alone. The index leaves out the defects' absorption, below the Tauc gap or under 0.25 eV in r²SCAN. A nearly gapless cell's index can be a fifth from the others'.", "check_against_measurements": {"summary": "Against measurements on chalcogenide films and glasses, this method's mean error, and its root-mean-square error in a change, were: density 3% low and 4% (32 cases, and 1 with no value); Young's modulus 14% low and 20% (32 cases); index 7% high and 11% (18 cases); dielectric constant κ 4% high and 24% (8 cases, and 2 with no value); Tauc gap 22% low and 29% (27 cases). Over amorphous materials of all sorts, they were 1% high and 2% for 50 bond lengths, and 1% high and 13% for 53 coordination numbers. Between like materials the Tauc gap did no better than predicting no change. There were too few cases to judge dielectric constant κ. No formation energy or thermal conductivity was compared.", "properties": {"density": {"bar": "met", "least_change_taken_as_resolved": "10%"}, "Young's modulus": {"bar": "missed, with an error in a change of 20%, against a bar of 13% and 44% for predicting no change", "least_change_taken_as_resolved": "22%"}, "refractive index": {"bar": "missed, with an error in a change of 11%, against a bar of 3.5% and 22% for predicting no change", "least_change_taken_as_resolved": "13%"}, "mean bond length": {"bar": "missed, with an error in a change of 2.7% among films, against a bar of 2% and 22% for predicting no change", "least_change_taken_as_resolved": "4%"}, "mean coordination number": {"bar": "missed, with an error in a change of 13% (15% among films), against a bar of 10% and 69% for predicting no change", "least_change_taken_as_resolved": "17%"}}, "failed": {"Tauc gap, between like materials": "an error in a change of 29%, against a bar of 9% and 24% for predicting no change"}}, "atoms_in_the_cell": {"As": 26, "Ge": 29, "S": 22, "Se": 27}, "density_g_per_cm3": 4.036, "youngs_modulus_gpa": 22.771, "mean_coordination": 2.769, "mean_bond_length_angstrom": 2.378, "formation_energy_ev_per_atom": -0.128, "bulk_modulus_gpa": 14.443, "shear_modulus_gpa": 9.203, "failures": [], "structure_from_the_learned_potential": {"cubic_cell_side_angstrom": 14.071, "positions_angstrom": {"As": [[11.55, 3.253, 2.743], [8.504, 6.456, 11.364], [13.477, 4.944, 9.535], [6.965, 7.254, 5.95], [11.806, 7.743, 10.951], [10.832, 12.417, 10.355], [0.278, 2.901, 1.0], [12.214, 5.977, 7.703], [10.846, 5.567, 11.493], [10.403, 5.843, 13.94], [10.991, 7.881, 8.666], [1.351, 4.577, 8.083], [10.659, 9.412, 12.382], [12.84, 1.176, 1.975], [9.207, 2.692, 3.369], [2.371, 3.271, 9.94], [7.428, 8.957, 2.271], [8.506, 6.79, 2.633], [9.028, 7.831, 13.362], [9.385, 10.409, 10.46], [6.818, 5.665, 4.104], [3.494, 12.114, 12.879], [11.202, 12.59, 12.859], [8.426, 4.579, 13.036], [12.665, 3.08, 4.966], [0.138, 1.37, 4.043]], "Ge": [[13.486, 11.974, 12.11], [6.028, 3.894, 9.864], [6.318, 1.484, 1.23], [13.291, 1.253, 11.972], [3.298, 5.836, 4.647], [0.078, 7.058, 10.544], [3.25, 3.324, 1.995], [7.603, 11.641, 11.67], [13.021, 8.385, 2.816], [1.169, 1.286, 9.073], [5.184, 4.225, 13.451], [5.371, 7.339, 8.265], [2.612, 6.769, 8.0], [4.751, 10.421, 10.053], [2.175, 13.428, 6.992], [4.959, 11.221, 6.27], [13.233, 12.562, 1.468], [9.578, 10.064, 2.606], [7.364, 0.148, 5.608], [1.053, 8.029, 13.929], [7.512, 12.415, 0.516], [8.278, 1.852, 8.078], [4.451, 2.435, 6.368], [13.077, 8.289, 7.117], [10.068, 7.379, 4.428], [6.798, 9.34, 4.626], [2.091, 11.08, 0.488], [13.381, 13.358, 5.096], [11.12, 1.552, 6.069]], "S": [[10.223, 2.838, 7.66], [6.823, 5.284, 0.413], [5.519, 2.03, 13.274], [5.745, 13.41, 1.486], [0.889, 11.973, 5.937], [2.138, 13.328, 9.222], [12.045, 6.55, 4.016], [0.118, 10.264, 13.557], [4.955, 5.077, 11.414], [9.621, 0.749, 4.532], [6.82, 10.576, 13.513], [1.365, 12.251, 2.21], [11.184, 9.114, 1.447], [8.327, 13.771, 7.687], [1.404, 1.472, 6.823], [3.315, 4.86, 0.367], [6.935, 2.478, 6.342], [8.192, 13.544, 12.762], [6.84, 5.437, 8.577], [11.372, 0.762, 12.988], [3.05, 10.398, 11.542], [12.026, 13.762, 6.858]], "Se": [[2.785, 8.883, 1.204], [5.921, 12.455, 10.195], [1.832, 4.286, 3.632], [7.318, 10.983, 6.303], [12.924, 11.23, 9.931], [2.206, 1.451, 1.034], [4.35, 13.509, 5.985], [10.14, 9.707, 4.909], [12.934, 1.311, 9.631], [8.701, 1.8, 1.201], [9.29, 12.381, 2.095], [12.231, 11.975, 3.607], [6.124, 8.544, 10.348], [0.871, 8.524, 8.887], [1.024, 13.724, 12.45], [4.892, 6.64, 3.054], [4.463, 4.916, 6.45], [4.386, 2.297, 8.978], [4.482, 9.919, 4.38], [1.972, 7.45, 5.727], [1.923, 6.951, 12.023], [13.51, 6.753, 0.875], [7.776, 2.367, 10.353], [3.596, 10.27, 7.97], [9.187, 6.482, 6.436], [13.807, 3.394, 12.787], [5.32, 2.696, 3.003]]}}, "structure_relaxed_by_dft": {"cubic_cell_side_angstrom": 14.153, "positions_angstrom": {"As": [[11.633, 3.224, 2.756], [8.631, 6.431, 11.361], [13.555, 4.95, 9.644], [7.077, 7.229, 5.991], [11.888, 7.798, 11.043], [10.953, 12.496, 10.413], [0.209, 2.973, 0.978], [12.279, 5.925, 7.784], [10.971, 5.609, 11.621], [10.414, 5.956, 14.047], [11.023, 7.858, 8.77], [1.31, 4.59, 8.127], [10.708, 9.489, 12.478], [12.895, 1.18, 1.939], [9.251, 2.731, 3.405], [2.339, 3.287, 9.979], [7.471, 9.034, 2.311], [8.527, 6.854, 2.586], [9.024, 7.91, 13.334], [9.441, 10.481, 10.54], [6.885, 5.705, 4.097], [3.503, 12.127, 12.992], [11.337, 12.759, 12.909], [8.493, 4.615, 13.117], [12.762, 3.034, 4.975], [0.141, 1.334, 4.009]], "Ge": [[13.692, 12.195, 12.201], [6.041, 3.962, 9.902], [6.365, 1.534, 1.263], [13.468, 1.191, 12.09], [3.333, 5.878, 4.676], [0.086, 7.104, 10.599], [3.245, 3.336, 1.999], [7.664, 11.703, 11.764], [13.094, 8.405, 2.804], [1.105, 1.331, 9.082], [5.201, 4.229, 13.527], [5.351, 7.506, 8.337], [2.61, 6.793, 8.091], [4.773, 10.481, 10.156], [2.163, 13.541, 7.019], [5.018, 11.284, 6.342], [13.406, 12.566, 1.492], [9.64, 10.108, 2.591], [7.357, 0.145, 5.667], [1.063, 8.113, 13.983], [7.579, 12.508, 0.52], [8.295, 1.869, 8.098], [4.42, 2.523, 6.42], [13.08, 8.243, 7.173], [10.155, 7.369, 4.378], [6.918, 9.356, 4.711], [2.101, 11.08, 0.559], [13.441, 13.44, 5.115], [11.168, 1.533, 6.076]], "S": [[10.257, 2.843, 7.648], [6.853, 5.318, 0.374], [5.528, 2.023, 13.389], [5.85, 13.535, 1.561], [0.872, 12.068, 5.966], [2.116, 13.449, 9.245], [12.137, 6.524, 3.958], [0.141, 10.347, 13.696], [4.958, 5.086, 11.485], [9.637, 0.78, 4.546], [6.859, 10.659, 13.614], [1.426, 12.272, 2.294], [11.224, 9.104, 1.435], [8.314, 13.852, 7.751], [1.373, 1.498, 6.811], [3.337, 4.882, 0.373], [6.951, 2.499, 6.382], [8.236, 13.625, 12.837], [6.811, 5.529, 8.619], [11.384, 0.828, 13.019], [3.011, 10.476, 11.561], [12.05, 13.807, 6.851]], "Se": [[2.781, 8.888, 1.254], [5.962, 12.507, 10.3], [1.866, 4.312, 3.664], [7.387, 11.03, 6.398], [13.04, 11.29, 10.092], [2.153, 1.51, 0.991], [4.345, 13.566, 6.0], [10.207, 9.71, 4.89], [12.992, 1.485, 9.671], [8.752, 1.858, 1.223], [9.376, 12.433, 2.087], [12.294, 12.071, 3.603], [6.08, 8.568, 10.496], [0.792, 8.558, 8.859], [1.491, 13.562, 12.565], [4.932, 6.687, 3.071], [4.535, 5.002, 6.478], [4.4, 2.335, 9.04], [4.574, 9.916, 4.492], [1.973, 7.448, 5.772], [1.946, 7.059, 12.077], [13.59, 6.84, 0.827], [7.827, 2.462, 10.368], [3.64, 10.366, 8.052], [9.321, 6.43, 6.38], [13.745, 3.488, 12.909], [5.311, 2.716, 3.035]]}}, "run_times": ["melt and quench on a learned NEP in LAMMPS, and an anneal on PET-MAD-S 1.6, 6 runs (96 to 104 atoms): 1,099 to 1,202 s each on 4 vCPUs (AMD EPYC).", "r²SCAN+rVV10 relaxation in VASP, 6 runs (96 to 104 atoms): 508 to 1,460 s each on 16 vCPUs (AMD EPYC).", "r²SCAN response to a field in VASP, 3 runs (96 to 104 atoms): 1,895 to 2,577 s each on 16 vCPUs (AMD EPYC, Intel Xeon).", "r²SCAN+rVV10 force constants in VASP, 3 runs (96 to 104 atoms): 514 to 1,035 s each on 16 vCPUs (AMD EPYC).", "r²SCAN+rVV10 elastic constants in VASP, 6 runs (96 to 104 atoms): 827 to 1,537 s each on 16 vCPUs (AMD EPYC).", "HSE06 levels in VASP, 4 runs (96 to 104 atoms): 94 to 220 s each on 16 vCPUs (AMD EPYC, Intel Xeon).", "r²SCAN optical spectrum in VASP, 4 runs (96 to 104 atoms): 440 to 714 s each on 16 vCPUs (AMD EPYC, Intel Xeon).", "r²SCAN response to a field in VASP, with no result: 110 s on 16 vCPUs (AMD EPYC)."]}